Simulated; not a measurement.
{"formula": "Pd5Se8", "space_group": "F-43m", "property": "relaxed structure and formation energy", "method": {"name": "r²SCAN", "program": "dft", "known_error": "On compounds other than oxides and halides in our tests, it missed measured formation enthalpies by 0.06 eV per atom and volumes by 1.6% on average. Its competing phases and elements may have used any of our builds. Put on one zero, their energies agreed within 0.13 meV per atom in nine of ten, but about one magnetic run in fifty ended in another state."}, "notes": ["A learned potential took the relaxation's first steps, and DFT finished it. No distortion of lower symmetry was looked for, except any that an order of spins or orbitals brings, so the crystal may be unstable against one.", "The hull is built from a list of measured and predicted phases of these elements, in the same method. Most of those were relaxed by a learned potential and then loosely by DFT, which in a few left the potential's cell as it was.", "In our tests the cohesive energies of 22 transition metals missed by 0.4 eV per atom on average, and a compound carries its elements' errors in proportion.", "The states at the Fermi level are averaged over about 0.1 eV.", "A label such as Pd1 counts that element's sites, in the structure's order.", "The formation energy is relative to fcc Pd (ferromagnetic in r²SCAN, unlike the real metal; the moments lower that metal by about 10 meV per Pd atom) and trigonal Se.", "Our list of phases has no other structure of this formula, so none was compared."], "values": {"formation_energy_eV_per_atom": -0.301, "energy_above_hull_meV_per_atom": 45, "cohesive_energy_eV_per_atom": 3.43, "band_gap_eV": 0.0, "states_at_fermi_level_per_eV_per_atom": 0.31, "unenhanced_sommerfeld_coefficient_mJ_per_K2_per_mol_of_atoms": 0.72, "density_g_per_cm3": 6.7, "volume_Å3_per_atom": 22.2, "magnetic_order": "none", "dimensions_of_bonding": 3, "is_polar": false, "nearest_neighbours_Å": {"Pd–Se": 2.47}, "neighbours": {"Pd1": "4 Se at 2.47 Å [PdSe₄ tetrahedron]", "Pd2": "6 Se (3 at 2.51 and 3 at 2.53 Å) [PdSe₆ octahedron, angles 84 to 95°]", "Se1": "4 Pd (1 at 2.47 and 3 at 2.53 Å)", "Se2": "3 Pd at 2.51 Å"}, "shortest_distances_of_other_pairs_Å": {"Pd–Pd": 3.66}, "lowest_mixture_of_other_formulas": [{"formula": "PdSe2", "space_group": "Pbca", "share_of_atoms": 0.692, "formation_energy_eV_per_atom": -0.325, "structure_is_from": "the Materials Project"}, {"formula": "PdSe", "space_group": "P4_2/m", "share_of_atoms": 0.308, "formation_energy_eV_per_atom": -0.389, "structure_is_from": "the Materials Project"}], "energy_above_that_mixture_meV_per_atom": 45}, "structure": {"cell": {"a": 10.49}, "sites": [["Pd", "4a", 0, 0, 0], ["Pd", "16e", 0.3768, 0.3768, 0.3768], ["Se", "16e", 0.1359, 0.1359, 0.1359], ["Se", "16e", 0.6158, 0.6158, 0.6158]], "relaxed_in": "r²SCAN", "before_relaxation": {"source": "a calculated one from the Alexandria database", "space_group": "F-43m", "cell": {"a": 10.605}, "sites": [["Pd", "4a", 0, 0, 0], ["Pd", "16e", 0.3767, 0.3767, 0.3767], ["Se", "16e", 0.1364, 0.1364, 0.1364], ["Se", "16e", 0.6145, 0.6145, 0.6145]]}}, "notes_on_the_results": {"notes": ["Through its 4 Se, Pd1 shares corners with 12 Pd (Pd–Se–Pd 121°). Through its 6 Se, Pd2 shares edges with 6 Pd, and corners with 3 Pd (Pd–Se–Pd 121°).", "The relaxed crystal is itself among the listed phases, one from Alexandria.", "No lower state came from starting with parallel spins."]}, "run_times": {"relaxation_and_ground_state": ["The learned potential PET-MAD, first guess at the structure, which DFT may not use (13 atoms): 7 s on 4 vCPUs (AMD EPYC).", "r²SCAN single point, 5 runs (13 atoms): from 12 s (3×3×3 k-mesh, spin-polarised) to 35 s (7×7×7 k-mesh) on 4 vCPUs, summing to 2.0 min.", "r²SCAN relaxation (13 atoms, 5×5×5 k-mesh, 5 steps): 37 s on 4 vCPUs (AMD EPYC).", "r²SCAN single point with band energies (13 atoms, 6×6×6 k-mesh, bands at 47 k-points): 16 s on 16 vCPUs (AMD EPYC).", "Together these used 15 vCPU-minutes."]}}